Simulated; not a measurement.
{"formula": "Sr3InCrO6", "space_group": "R-3c", "property": "shifts of the vibrations at Γ with pressure", "method": {"name": "harmonic modes at Γ, from force constants by displacements in r²SCAN+U, in cells with 2% less and more volume, with the shape and atoms relaxed, in the same magnetic order", "program": "The DFT code, with our own scripts for the modes and their slopes", "known_error": "We haven't tested a magnet's slopes against measurement, but in 14 insulators without moments, half of 62 measured slopes, all under 10 cm⁻¹ per GPa, were met within 0.4."}, "notes": ["A Grüneisen parameter is −d ln ν/d ln V, and a slope is that times the frequency over the bulk modulus, both at zero pressure and 0 K.", "In our tests, two codes' Grüneisen parameters differed by up to 0.15 for lines above 170 cm⁻¹, and mostly by up to 0.4 for those from 90 to 150, and none under 90 was compared. For a line near 90 cm⁻¹ that pressure softens fast, they were −5.9 and −4.4.", "Polar modes are taken at their transverse frequencies.", "The remaining notes are on the crystal's structure and ground state.", "In our tests on oxides, the gap in r²SCAN with a U missed measured ones by 0.5 eV on average, and was about as often too wide as too narrow.", "r²SCAN+U can choose the wrong magnetic order, or give one to a crystal that really has none."], "structure": {"cell": {"a": 9.693, "c": 11.171}, "sites": [["Sr", "18e", 0.366, 0, 0.25], ["In", "6a", 0, 0, 0.25], ["Cr", "6b", 0, 0, 0], ["O", "36f", 0.0206, 0.1728, 0.3886]], "relaxed_in": "r²SCAN+U (U = 1 eV on Cr)", "starting_structure": "a calculated one from the Materials Cloud three-dimensional crystals database, as copied in the data set Massive Atomic Diversity"}, "values": {"highest_mode_slope_cm-1_per_GPa": 4.6, "highest_mode_gruneisen_parameter": 0.92, "least_gruneisen_parameter_of_modes_from_50_cm-1": 0.7, "modes": [{"frequency_cm-1": 105, "symmetry": "Eg", "allowed_in": "Raman", "gruneisen_parameter": 1.1, "slope_cm-1_per_GPa": 1.0, "kinetic_energy_and_motion": "In 62%, Sr 30%"}, {"frequency_cm-1": 117, "symmetry": "A2g", "allowed_in": "neither Raman nor infrared", "gruneisen_parameter": 2.0, "slope_cm-1_per_GPa": 2.0, "kinetic_energy_and_motion": "Sr 96%"}, {"frequency_cm-1": 123, "symmetry": "Eu", "allowed_in": "infrared", "gruneisen_parameter": 1.9, "slope_cm-1_per_GPa": 2.0, "kinetic_energy_and_motion": "Sr 98%"}, {"frequency_cm-1": 125, "symmetry": "A1g", "allowed_in": "Raman", "gruneisen_parameter": 2.2, "slope_cm-1_per_GPa": 2.3, "kinetic_energy_and_motion": "Sr 100%"}, {"frequency_cm-1": 127, "symmetry": "Eg", "allowed_in": "Raman", "gruneisen_parameter": 1.9, "slope_cm-1_per_GPa": 2.0, "kinetic_energy_and_motion": "Sr 90%"}, {"frequency_cm-1": 128, "symmetry": "A2u", "allowed_in": "infrared", "gruneisen_parameter": 2.5, "slope_cm-1_per_GPa": 2.7, "kinetic_energy_and_motion": "Sr 95%"}, {"frequency_cm-1": 133, "symmetry": "A2u", "allowed_in": "infrared", "gruneisen_parameter": 2.6, "slope_cm-1_per_GPa": 2.9, "kinetic_energy_and_motion": "Sr 50%, In 34%"}, {"frequency_cm-1": 151, "symmetry": "Eu", "allowed_in": "infrared", "gruneisen_parameter": 1.4, "slope_cm-1_per_GPa": 1.7, "kinetic_energy_and_motion": "Sr 51%, In 33%"}, {"frequency_cm-1": 157, "symmetry": "Eg", "allowed_in": "Raman", "gruneisen_parameter": 2.5, "slope_cm-1_per_GPa": 3.4, "kinetic_energy_and_motion": "Sr 91%"}, {"frequency_cm-1": 163, "symmetry": "A2g", "allowed_in": "neither Raman nor infrared", "gruneisen_parameter": 2.1, "slope_cm-1_per_GPa": 2.9, "kinetic_energy_and_motion": "Sr 79%, In 16%"}, {"frequency_cm-1": 168, "symmetry": "Eu", "allowed_in": "infrared", "gruneisen_parameter": 1.3, "slope_cm-1_per_GPa": 1.8, "kinetic_energy_and_motion": "Sr 51%, In 34%"}, {"frequency_cm-1": 171, "symmetry": "A1u", "allowed_in": "neither Raman nor infrared", "gruneisen_parameter": 1.82, "slope_cm-1_per_GPa": 2.6, "kinetic_energy_and_motion": "Sr 96%"}, {"frequency_cm-1": 200, "symmetry": "Eg", "allowed_in": "Raman", "gruneisen_parameter": 1.59, "slope_cm-1_per_GPa": 2.7, "kinetic_energy_and_motion": "Sr 82%"}, {"frequency_cm-1": 203, "symmetry": "Eu", "allowed_in": "infrared", "gruneisen_parameter": 2.1, "slope_cm-1_per_GPa": 3.6, "kinetic_energy_and_motion": "Cr 44%, O 43%"}, {"frequency_cm-1": 206, "symmetry": "A2g", "allowed_in": "neither Raman nor infrared", "gruneisen_parameter": 2.38, "slope_cm-1_per_GPa": 4.1, "kinetic_energy_and_motion": "O 66%, In 32%"}, {"frequency_cm-1": 211, "symmetry": "Eu", "allowed_in": "infrared", "gruneisen_parameter": 2.6, "slope_cm-1_per_GPa": 4.6, "kinetic_energy_and_motion": "O 37%, Sr 33%, Cr 25%"}, {"frequency_cm-1": 220, "symmetry": "A1g", "allowed_in": "Raman", "gruneisen_parameter": 2.93, "slope_cm-1_per_GPa": 5.4, "kinetic_energy_and_motion": "O 100%"}, {"frequency_cm-1": 224, "symmetry": "A2g", "allowed_in": "neither Raman nor infrared", "gruneisen_parameter": 1.47, "slope_cm-1_per_GPa": 2.8, "kinetic_energy_and_motion": "O 40%, In 37%, Sr 22%"}, {"frequency_cm-1": 234, "symmetry": "A2u", "allowed_in": "infrared", "gruneisen_parameter": 2.27, "slope_cm-1_per_GPa": 4.5, "kinetic_energy_and_motion": "O 97%"}, {"frequency_cm-1": 267, "symmetry": "Eg", "allowed_in": "Raman", "gruneisen_parameter": 2.14, "slope_cm-1_per_GPa": 4.8, "kinetic_energy_and_motion": "O 96%"}, {"frequency_cm-1": 267, "symmetry": "A1u", "allowed_in": "neither Raman nor infrared", "gruneisen_parameter": 1.63, "slope_cm-1_per_GPa": 3.6, "kinetic_energy_and_motion": "O 97%"}, {"frequency_cm-1": 294, "symmetry": "A1u", "allowed_in": "neither Raman nor infrared", "gruneisen_parameter": 1.12, "slope_cm-1_per_GPa": 2.8, "kinetic_energy_and_motion": "Cr 57%, O 41%"}, {"frequency_cm-1": 296, "symmetry": "Eg", "allowed_in": "Raman", "gruneisen_parameter": 1.71, "slope_cm-1_per_GPa": 4.2, "kinetic_energy_and_motion": "O 86%"}, {"frequency_cm-1": 305, "symmetry": "A2u", "allowed_in": "infrared", "gruneisen_parameter": 1.54, "slope_cm-1_per_GPa": 4.0, "kinetic_energy_and_motion": "O 49%, In 38%"}, {"frequency_cm-1": 331, "symmetry": "Eu", "allowed_in": "infrared", "gruneisen_parameter": 1.66, "slope_cm-1_per_GPa": 4.6, "kinetic_energy_and_motion": "O 93%"}, {"frequency_cm-1": 368, "symmetry": "Eu", "allowed_in": "infrared", "gruneisen_parameter": 0.7, "slope_cm-1_per_GPa": 2.2, "kinetic_energy_and_motion": "O 74%, Cr 25%"}, {"frequency_cm-1": 372, "symmetry": "Eg", "allowed_in": "Raman", "gruneisen_parameter": 1.34, "slope_cm-1_per_GPa": 4.2, "kinetic_energy_and_motion": "O 99%"}, {"frequency_cm-1": 383, "symmetry": "Eu", "allowed_in": "infrared", "gruneisen_parameter": 1.18, "slope_cm-1_per_GPa": 3.8, "kinetic_energy_and_motion": "O 92%"}, {"frequency_cm-1": 410, "symmetry": "Eg", "allowed_in": "Raman", "gruneisen_parameter": 1.11, "slope_cm-1_per_GPa": 3.8, "kinetic_energy_and_motion": "O 99%"}, {"frequency_cm-1": 421, "symmetry": "Eu", "allowed_in": "infrared", "gruneisen_parameter": 1.08, "slope_cm-1_per_GPa": 3.8, "kinetic_energy_and_motion": "O 81%, Cr 16%"}, {"frequency_cm-1": 425, "symmetry": "A2u", "allowed_in": "infrared", "gruneisen_parameter": 0.93, "slope_cm-1_per_GPa": 3.3, "kinetic_energy_and_motion": "Cr 61%, O 37%"}, {"frequency_cm-1": 432, "symmetry": "A2g", "allowed_in": "neither Raman nor infrared", "gruneisen_parameter": 1.14, "slope_cm-1_per_GPa": 4.1, "kinetic_energy_and_motion": "O 90%"}, {"frequency_cm-1": 453, "symmetry": "Eu", "allowed_in": "infrared", "gruneisen_parameter": 1.38, "slope_cm-1_per_GPa": 5.3, "kinetic_energy_and_motion": "O 72%, Cr 28%; stretches Cr–O"}, {"frequency_cm-1": 469, "symmetry": "Eg", "allowed_in": "Raman", "gruneisen_parameter": 1.31, "slope_cm-1_per_GPa": 5.2, "kinetic_energy_and_motion": "O 100%; stretches Cr–O"}, {"frequency_cm-1": 483, "symmetry": "A2u", "allowed_in": "infrared", "gruneisen_parameter": 1.29, "slope_cm-1_per_GPa": 5.2, "kinetic_energy_and_motion": "O 89%; stretches Cr–O"}, {"frequency_cm-1": 491, "symmetry": "A1u", "allowed_in": "neither Raman nor infrared", "gruneisen_parameter": 1.23, "slope_cm-1_per_GPa": 5.1, "kinetic_energy_and_motion": "O 62%, Cr 37%; stretches Cr–O"}, {"frequency_cm-1": 491, "symmetry": "A1g", "allowed_in": "Raman", "gruneisen_parameter": 1.03, "slope_cm-1_per_GPa": 4.3, "kinetic_energy_and_motion": "O 100%"}, {"frequency_cm-1": 505, "symmetry": "Eg", "allowed_in": "Raman", "gruneisen_parameter": 1.09, "slope_cm-1_per_GPa": 4.6, "kinetic_energy_and_motion": "O 99%; stretches Cr–O"}, {"frequency_cm-1": 509, "symmetry": "Eu", "allowed_in": "infrared", "gruneisen_parameter": 1.15, "slope_cm-1_per_GPa": 4.9, "kinetic_energy_and_motion": "O 80%, Cr 19%; stretches Cr–O"}, {"frequency_cm-1": 537, "symmetry": "A1u", "allowed_in": "neither Raman nor infrared", "gruneisen_parameter": 0.92, "slope_cm-1_per_GPa": 4.2, "kinetic_energy_and_motion": "O 98%"}, {"frequency_cm-1": 574, "symmetry": "A2g", "allowed_in": "neither Raman nor infrared", "gruneisen_parameter": 0.94, "slope_cm-1_per_GPa": 4.5, "kinetic_energy_and_motion": "O 99%; stretches Cr–O"}, {"frequency_cm-1": 592, "symmetry": "A1g", "allowed_in": "Raman", "gruneisen_parameter": 0.92, "slope_cm-1_per_GPa": 4.6, "kinetic_energy_and_motion": "O 100%; stretches Cr–O"}], "bulk_modulus_GPa": 119, "percent_change_of_axes_for_1_percent_of_volume": {"a": 0.37, "c": 0.26}}, "ground_state": {"method": "r²SCAN+U", "program": "dft", "energy_above_hull_meV_per_atom": 0, "magnetic_order": "antiferromagnetic"}, "notes_on_the_results": {"notes": ["A separate calculation of its harmonic spectrum, by frozen waves, found no imaginary mode at its own wavevectors."]}, "run_times": {"this_property": ["r²SCAN+U relaxation in a fixed cell, 5 runs (22 atoms, 128 k-points, spin-polarised): from 21 s (2 steps) to 38 s (4 steps) on 16 vCPUs (AMD EPYC), summing to 2.2 min.", "r²SCAN+U finite-difference Γ-point phonons with their ground state, 3 runs (22 atoms, 54 k-points, spin-polarised): 4.9 to 5.2 min each on 16 vCPUs (AMD EPYC), summing to 15 min.", "Together these used 4.6 vCPU-hours."]}}